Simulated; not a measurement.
{"formula": "SiC", "space_group": "R3m", "property": "point defect", "of": {"defect": "Si vacancy", "site": ["Si", "3a", 0, 0, 0.6191]}, "method": {"name": "r²SCAN supercell at one k-point, searched from several starting structures in PBEsol, corrected for its size, and set against HSE06's band edges", "program": "VASP 6.6.1, with our DFT code for the band edges and the permittivity, and pydefect 0.10.1 for the correction", "known_error": "This sort of defect wasn't checked systematically, but donors' levels deeper than 0.1 eV were 0.4 eV from measured ones on average, and anion vacancies' 0.6 eV; formation energies were 0.5 eV off for Schottky and Frenkel pairs, nearly all in halides, and a like calculation of neutral oxygen vacancies was 0.8 eV off."}, "notes": ["The remaining notes are on the crystal's structure and ground state.", "The gap in r²SCAN is typically 20 to 30% too narrow, by our tests."], "caution": "Some of these results are doubtful; see the notes after them.", "structure": {"cell": {"a": 3.079, "c": 52.864}, "sites": [["Si", "3a", 0, 0, 0], ["Si", "3a", 0, 0, 0.0953], ["Si", "3a", 0, 0, 0.2381], ["Si", "3a", 0, 0, 0.381], ["Si", "3a", 0, 0, 0.5238], ["Si", "3a", 0, 0, 0.6191], ["Si", "3a", 0, 0, 0.8095], ["C", "3a", 0, 0, 0.0357], ["C", "3a", 0, 0, 0.131], ["C", "3a", 0, 0, 0.2739], ["C", "3a", 0, 0, 0.4168], ["C", "3a", 0, 0, 0.5595], ["C", "3a", 0, 0, 0.6548], ["C", "3a", 0, 0, 0.8453]], "relaxed_in": "r²SCAN", "starting_structure": "a calculated one from the Materials Project"}, "values": {"host_band_gap_eV": 2.74, "stable_charges": [2, 1, -1, -2], "transition_levels": [{"charges": "+2/+1", "above_valence_band_eV": 1.5, "below_conduction_band_eV": 1.23}, {"charges": "+1/-1", "above_valence_band_eV": 1.77, "below_conduction_band_eV": 0.96}, {"charges": "-1/-2", "above_valence_band_eV": 2.46, "below_conduction_band_eV": 0.27}], "formation_energy_with_fermi_level_at_valence_band_top_eV": {"+2": 3.17, "+1": 4.67, "0": 6.71, "-1": 8.22, "-2": 10.68, "-3": 13.7}, "formation_energy_with_fermi_level_in_mid_gap_eV": 5.9, "growth_for_these_energies": {"favours_the_defect": "most", "chemical_potentials_from_elements_at_0_K_eV": {"Si": -0.6}, "in_equilibrium_with": ["elemental C"]}, "opposite_growth": {"chemical_potentials_from_elements_at_0_K_eV": {"Si": 0.0}, "in_equilibrium_with": ["elemental Si"], "adds_to_formation_energy_eV": 0.6}, "unpaired_electrons": {"+2": 0, "+1": 1, "-1": 3, "-2": 2}, "capture_of_a_carrier": {"charge_before": 1, "captures": "hole", "zero_phonon_line_eV": 1.5, "relaxation_energy_eV": 0.26, "mean_phonon_energy_meV": 94, "huang_rhys_factor": 2.8, "classical_barrier_to_nonradiative_capture_eV": 1.47, "emission_peak_if_radiative_eV": 1.24, "emission_width_at_300_K_eV": 0.38}}, "ground_state": {"method": "r²SCAN", "program": "our DFT code", "energy_above_hull_meV_per_atom": 0, "magnetic_order": "none"}, "notes_on_the_results": {"notes": ["Charges from +2 to −4 were calculated, in a supercell of 126 atoms whose images lie 9.2 Å apart. There, at one mean-value k-point, away from Γ, VASP relaxed 43 defect structures with PBEsol, and then, with r²SCAN, the best at each charge that the defect held. A relaxation stops, often at its first step in the second functional, once it is predicted to gain under 4 meV more in the first or 8 meV in the second, and that gain is counted. One that runs out of steps may have up to 50 meV left. The size correction (after Kumagai and Oba) uses a static permittivity of 9.8 to 10.2 by axis. Of three sites it is on the one that is lowest at a charge of −4, by 0.11 and 0.20 eV in PBEsol. Its other charges were started only there, and on another site its levels may differ. Of the seven sites that Si has, only three were calculated.", "Aligned by the mean electrostatic potential, HSE06's valence-band top lies 0.49 eV below r²SCAN's, and its conduction-band bottom 0.02 eV above r²SCAN's, whose gap is 2.22 eV with the supercell's settings. Unless it is said below, a deep level stays put while those edges move, so its depth changes by that edge's shift.", "The level (+1/−1) takes more than one electron at once (negative U), and there the charge 0 lies 0.27 eV higher.", "At a charge of −2, with two unpaired electrons and 70% of the atoms' spin on three C, its 4 nearest C (at first 1.89 Å away) move about 0.15 Å outwards. At a charge of −1, with three unpaired electrons and 75% of the atoms' spin on four C, its 4 nearest C (at first 1.89 Å away) move about 0.15 Å outwards. At a charge of +1, with one unpaired electron and 57% of the atoms' spin on one C, one C atom nearby moves 2.4 Å, into the empty site, and then has 3 C at 1.56 Å. At a charge of +2, one C atom nearby moves 2.3 Å, into the empty site, and then has 3 C at 1.53 Å.", "At a charge of +1 the defect can capture a hole from the valence-band top, which frees 1.50 eV. The atoms then move, by 0.7 amu^½ Å in mass-weighted distance, and give 0.26 eV to phonons, so the emission peaks at 1.24 eV. Of that relaxation, 0.08 eV is the correction for the cell's size, mostly for the ions' polarisation beyond it. The motion and its forces are only those within the cell. By the forces that set off that motion, the phonons' mean energy is 94 meV, and so the Huang–Rhys factor is 2.8. That makes the band 0.37 eV wide at half its height in the cold, and 0.38 eV at 300 K. The two states' parabolas cross 1.5 eV up, which is the classical barrier to capture without light. Any error in HSE06's gap passes into these energies. Stiff modes rule the phonons' mean energy, so the Huang–Rhys factor is a lower bound. In our tests in GaN, this method's emission peaks were 0.15 to 0.9 eV too low.", "At a charge of −2 or above, the vacancy's holes can bond the anions around it in many ways. So further starting structures brought those anions together, or moved one towards the empty site. The most promising new structures, if any, were also relaxed in r²SCAN, and count where it finds them clearly lower. A still lower one isn't ruled out. That near the conduction-band bottom, and at so high a charge, (−1/−2) may not lie in the gap at all, given the error of the correction for the cell's size.", "With the Fermi level at the valence-band top, the formation energy is 17.32 eV at a charge of −4. By these runs that charge is never stable, and in a larger cell the defect may not keep it.", "The size correction reaches 1.7 eV, so the energy at a charge of −3 is less sure. Each charge's spin was chosen at a k-point that splits degenerate levels, and in PBEsol unless another came close there, so a higher one may be the true one. At a charge of +1 and +2 it has in effect become C on Si's site beside a vacancy of C. No barrier to that change was calculated, so a plain vacancy may persist, with other levels. Only the nearest neighbours are listed, so longer bonds may be left out. HSE06 often makes so wide a gap too narrow, by a few tenths of an eV or, in the widest, by over 2 eV, so levels may lie further from one edge or both than is given, and one just inside the true gap may be missed. The edges' error also passes into the formation energies of charged states, and of those with a shallow or localised carrier."]}, "run_times": {"this_property": ["Our DFT code, r²SCAN single point (14 atoms, 64 k-points): 6 s on 4 vCPUs (AMD EPYC).", "Our DFT code, HSE06 single point with band energies (14 atoms, 64 k-points, bands at 1 k-point): 23 s on 16 vCPUs (AMD EPYC).", "Our DFT code, r²SCAN single point with band energies (14 atoms, 169 k-points, bands at 4 k-points): 10 s on 4 vCPUs (AMD EPYC).", "Our DFT code, r²SCAN DFPT Γ-point phonons, permittivity and Born charges with their ground state (14 atoms, 64 k-points, further k-points of its own for the field's response): 23 s on 16 vCPUs (AMD EPYC).", "pydefect, finite-size charge corrections, 45 runs: 2 to 3 s each on 4 vCPUs, summing to 1.9 min.", "Its runs, timed or not, include those on the perfect crystal, and any on an element, but not those behind its hull of competing phases."]}}